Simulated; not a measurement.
{"formula": "BaSnVF6", "space_group": "P1", "property": "Mössbauer parameters", "of": {"nucleus": "119Sn"}, "method": {"name": "r²SCAN", "program": "dft", "known_error": "In our tests its isomer shifts missed 27 measured ones by 0.12 mm/s on average, and its splittings were typically a quarter off, and too large for tin(II)."}, "notes": ["The parameters are for atoms at rest. Velocities are for the γ ray of 23.87 keV. They are calculated without the U, on the structure and in the magnetic order that r²SCAN+U gave. The splitting has the sign of eQVzz, for the excited level's tabulated quadrupole moment Q of −132 mb (Stone, IAEA, INDC(NDS)-0833, 2021).", "The hyperfine field rests on the calculated magnetic order, leaves out its orbital and dipolar parts, and isn't given as a value. At Sb in Pd₂MnSb it was 15% too large (Phys. Rev. C 13, OSTI 7362589).", "The isomer shift is against CaSnO₃ or SnO₂, from the density at the nucleus by a straight line that is fitted to the measured shifts of 27 sites. How well it ranks similar crystals hasn't been tested.", "Spin–orbit coupling is left out, which can move the gradients at and beside Sn. In our tests it moved some heavy elements' by next to nothing, and Bi's in Bi₂Se₃ by over half.", "The gradients are those of the magnetic state, whose order, uneven filling of the orbitals or slight distortion can give a site a gradient or an asymmetry that the structure's symmetry forbids.", "The remaining notes are on the crystal's structure and ground state.", "In our tests on five chlorides and bromides, the gap in r²SCAN with a U was up to 1.5 eV too narrow. We have tested no fluoride, whose gap may be several eV too narrow.", "r²SCAN+U can choose the wrong magnetic order, or give one to a crystal that really has none."], "caution": "The crystal's structure or ground state is in some doubt; see the notes after the results.", "values": {"sites": {"Sn": {"isomer_shift_mm_per_s": 3.74, "quadrupole_splitting_mm_per_s": 1.48, "Vzz_1e21_V_per_m2": -17.4, "asymmetry": 0.41, "Vzz_axis": "at 19° to its shortest bond (to F)", "contact_hyperfine_field_T": null}}}, "structure": {"cell": {"a": 4.903, "b": 5.563, "c": 5.716, "alpha": 62.81, "beta": 86.71, "gamma": 82.53}, "sites": [["Ba", "1a", 0, 0, 0], ["Sn", "1a", 0.435, 0.3282, 0.3649], ["V", "1a", 0.7036, 0.6848, 0.6215], ["F", "1a", 0.0441, 0.4968, 0.5061], ["F", "1a", 0.3715, 0.9191, 0.689], ["F", "1a", 0.5175, 0.803, 0.2584], ["F", "1a", 0.5447, 0.3201, 0.7278], ["F", "1a", 0.8524, 0.0563, 0.4639], ["F", "1a", 0.892, 0.5441, 0.9751]], "relaxed_in": "r²SCAN+U (U = 1 eV on V)", "starting_structure": "a calculated one from the Alexandria database"}, "ground_state": {"method": "r²SCAN+U", "program": "dft", "energy_above_hull_meV_per_atom": 107, "magnetic_order": "ferromagnetic", "kind_of_order_is_decided_in_this_method": false}, "notes_on_the_results": {"notes": ["At Sn the calculation gives a contact hyperfine field of +1.0 T, counted as positive along the crystal's net spin moment.", "By Löwdin's projections, Sn's valence shell holds 1.71 s and 1.09 p electrons, of which the p orbital along the axis of Vzz holds 0.47 electrons, and the two across it 0.31 each on average. These counts move charge from anions to cations, so they compare only between sites with like neighbours, and to about 0.03 electron. In our tests an imbalance of under 0.2 electron followed the gradient poorly. In a few test crystals an s electron was worth about +3.6 mm/s of shift, and a p electron −0.4.", "The remaining notes are on the crystal's structure and ground state.", "The magnetic order is undecided, since the lowest states are too close to rank with confidence."]}, "run_times": {"this_property": ["r²SCAN single point (9 atoms, 64 k-points, spin-polarised): 22 s on 4 vCPUs (AMD EPYC).", "r²SCAN single point (9 atoms, 288 k-points, spin-polarised): 19 s on 16 vCPUs (AMD EPYC).", "r²SCAN single point with electric field gradients (9 atoms, 288 k-points, spin-polarised): 29 s on 16 vCPUs (AMD EPYC).", "r²SCAN single point (9 atoms, 288 k-points, spin-polarised): 40 s on 16 vCPUs (AMD EPYC).", "Together these used 25 vCPU-minutes."]}}